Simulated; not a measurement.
{"formula": "CaBi4Cu3O12", "space_group": "Im-3", "property": "Bader charges", "method": {"name": "r²SCAN+U (U = 3 eV on Cu), with Bader's analysis of the density", "program": "our DFT code", "known_error": "In our tests on over 100 crystals, our DFT code's and VASP's mean charges of an element differed by 0.01 e in the median, and by about 0.3 e at most, in perchlorates, where our DFT code's match a calculation with all the electrons."}, "notes": ["A Bader charge is not an oxidation state: in a salt it's usually smaller, and in an alloy it also counts how the atoms share the space.", "Our own script averages the atoms' charges, and gives any maximum of the density on a bond between two like atoms of a non-metal or metalloid to those atoms.", "Electrons between the atoms, as in an electride, count as an atom's unless the density has a maximum there.", "The values leave out spin–orbit coupling.", "The remaining notes are on the crystal's structure and ground state.", "r²SCAN+U can choose the wrong magnetic order, or give one to a crystal that really has none."], "caution": "The crystal's structure or ground state is in some doubt; see the notes after the results.", "values": {"mean_charges_e": {"Ca": 1.65, "Bi": 2.24, "Cu": 1.15, "O": -1.17}, "mean_basin_volumes_Å3": {"Ca": 13.2, "Bi": 14.7, "Cu": 11.3, "O": 13.2}}, "structure": {"cell": {"a": 8.085}, "sites": [["Ca", "2a", 0, 0, 0], ["Bi", "8c", 0.25, 0.25, 0.25], ["Cu", "6b", 0, 0.5, 0.5], ["O", "24g", 0, 0.1591, 0.3146]], "relaxed_in": "r²SCAN+U (U = 3 eV on Cu)", "starting_structure": "a calculated one from the Alexandria database"}, "ground_state": {"method": "r²SCAN+U", "program": "our DFT code", "energy_above_hull_meV_per_atom": 100, "magnetic_order": "antiferromagnetic"}, "notes_on_the_results": {"notes": ["The remaining notes are on the crystal's structure and ground state.", "The crystal comes out as a metal with its U, which suits insulators: a U favours moments, and an order of charges or orbitals that would open a gap can be missed."]}, "run_times": {"this_property": ["Our DFT code, r²SCAN+U single point with Bader charges (40 atoms, 6×6×6 k-mesh, spin-polarised): 84 s on 16 vCPUs (Intel Xeon)."]}}